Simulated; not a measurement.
{"formula": "HgCd2S3", "space_group": "Cc", "property": "self-trapping of a carrier as a small polaron", "of": {"carrier": "hole"}, "method": {"name": "r²SCAN+rVV10 supercell at one k-point, searched from several distortions in PBEsol, with the carrier's self-interaction avoided by taking its energy from an orbital of the distorted, neutral cell and its forces from a run with a twentieth of it", "program": "VASP 6.6.1, with our DFT code for the permittivities", "known_error": "In 34 cases in oxides and halides, of which only three were free holes, it agreed with measurement on whether a carrier traps itself."}, "notes": ["A starting distortion around a single atom was calculated for S, and for no other element.", "Only a few of the crystal's bonds and sites were distorted, so a trap elsewhere isn't ruled out.", "The values leave out spin–orbit coupling.", "The remaining notes are on the crystal's structure and ground state.", "Without spin–orbit coupling, a narrow gap in r²SCAN+rVV10 of a compound of Sb, Te, Hg or Tl can be too wide as well as too narrow."], "structure": {"cell": {"a": 7.182, "b": 12.436, "c": 7.188, "beta": 109.53}, "sites": [["Hg", "4a", 0, 0.0841, 0], ["Cd", "4a", 0.0001, 0.25, 0.5002], ["Cd", "4a", 0.4985, 0.0829, 0.5002], ["S", "4a", 0.3729, 0.4159, 0.123], ["S", "4a", 0.3739, 0.2483, 0.6266], ["S", "4a", 0.3774, 0.0837, 0.1266]], "relaxed_in": "r²SCAN+rVV10", "starting_structure": "a calculated one from the Alexandria database"}, "values": {"trapping_energy_eV": 0.0}, "ground_state": {"method": "r²SCAN+rVV10", "program": "our DFT code", "energy_above_hull_meV_per_atom": 18, "magnetic_order": "none"}, "notes_on_the_results": {"notes": ["The supercell has 48 atoms, and its images lie 11.0 Å apart. In that cell, at one mean-value k-point, away from Γ, VASP relaxed three starting distortions with PBEsol, in which none bound the hole, and then the likeliest of them with r²SCAN+rVV10. In r²SCAN+rVV10, at that k-point, the undistorted cell's highest filled orbital is 74% on S, 13% on Hg and 13% on Cd, counting only what lies within spheres about the atoms.", "No self-trapped hole was found. From the likeliest starting structure it spread too far to count as localised in both functionals, even when the forces that it exerts on the atoms were artificially increased. So the trapping energy is given as 0. A large polaron, wider than the cell, isn't ruled out."]}, "run_times": {"this_property": ["Our DFT code, r²SCAN single point, 2 runs (12 atoms): 10 s (32 k-points) and 32 s (135 k-points) on 4 vCPUs (AMD EPYC).", "Our DFT code, r²SCAN single point with band energies (12 atoms, 84 k-points, bands at 150 k-points): 22 s on 16 vCPUs (AMD EPYC).", "Our DFT code, r²SCAN single point with band energies (12 atoms, 84 k-points, bands at 5 k-points): 33 s on 4 vCPUs (AMD EPYC).", "Our DFT code, r²SCAN DFPT Γ-point phonons, permittivity and Born charges with their ground state (12 atoms, 84 k-points, 288-point k-mesh for the density and further k-points of its own for the field's response): 5.0 min on 16 vCPUs (AMD EPYC).", "pydefect, finite-size charge corrections: 2 s on 4 vCPUs (AMD EPYC)."]}}